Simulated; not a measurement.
{"guest": "C", "face": "CsCl-type RuSi(110)", "about": "C on the face and between the atoms under it. That bears on whether it gathers at the face of a growing film of RuSi, or is buried in it. The face was cut from the crystal with a = 2.93 Å, with Ru and Si outermost.", "coverage": "1 C atom in the cell, or 1.4 on each nm²", "method": "Plane-wave PAW DFT in VASP 6.6.1, with its usual datasets at 450 eV. rev-vdW-DF2 made the structures, from the proposals of the learned potential PET-MAD. RPBE, BEEF-vdW and r²SCAN+rVV10 are single points on those, with all lengths scaled to each one's own lattice. The face is an ideal one, in a small cell with no other defect, and energies are electronic unless they say otherwise. The slab is Ru36Si36, 10.4 Å thick with its lowest 24 atoms held, in a cell of 0.73 nm² by 23.9 Å. Its k-mesh is 3×3 for structures and 4×4 shifted for energies, which are extrapolated from a Gaussian smearing of 0.2 eV, and have a dipole correction. The slab's runs have no spin, and each state was tested for a magnet from one start in rev-vdW-DF2. Against rev-vdW-DF2's, lengths are +0.6% in RPBE, +0.3% in BEEF-vdW, -0.6% in r²SCAN+rVV10. A depth is measured from the surface that a ball of radius 4 Å traces as it rolls over the film's nuclei. An atom is on the face where that is negative, shallow down to 2.15 Å, and deep from there to 4.3 Å.", "search": "PET-MAD relaxed 134 starts of the atom, on the face and under it, and found 10 minima that leave the other atoms on their sites. DFT relaxed the lowest few of each zone, and also started in up to three shallow holes where PET-MAD has no minimum. A zone's state is the lowest that ended there. Any structure in which whole planes of the film had slid was set aside, even if lower, since these values are for the unfaulted film. PET-MAD then tried 20 bands between near minima, and 48 pushes of the atom. A top is the highest saddle that DFT converged on the lowest route that was found between two states, and was followed down on both sides. A route may begin at any site on the face whose depth is less than −0.8 Å, since moves along the face are taken to be easier. A lower state or route may exist, and a hop this near the face needn't have the bulk's barrier.", "known_errors": ["Our check against measurements, mostly quoted ones, had only lone atoms in pure metals, with no halogen and only two on a lattice site. It added the interstitials' zero-point energies. For the deepest H's energy against the enthalpy of solution in the bulk, in 14 cases (H), rev-vdW-DF2 was off by a mean 0.11 eV (24% of their mean size), and by 21% in the changes between them, which met our mark. The first figure is 42% in RPBE, 52% in BEEF-vdW and 23% in r²SCAN+rVV10. For the face's state against the deepest, beside the enthalpy of segregation, in 15 cases (C, S, Si and H), rev-vdW-DF2 was off by a mean 0.29 eV (23% of their mean size), and by 56% in the changes between them, which missed our mark. The first figure is 25% in RPBE, 25% in BEEF-vdW and 30% in r²SCAN+rVV10. Those on a lattice site were off by 0.70 eV (50%) and 0.75 eV (79%), against measurements that we had marked beforehand as weak.", "For the barriers against measured ones, most of which are of diffusion in the bulk and were set beside the inner hop's, in 15 cases (C, H, N and O), rev-vdW-DF2 was off by a mean 0.24 eV (18% of their mean size), and by 34% in the changes between them, which missed our mark. The first figure is 17% in RPBE, 19% in BEEF-vdW and 19% in r²SCAN+rVV10.", "In random samples, the differences between a case's states and tops moved by a mean 0.01 eV (1% of their mean size) and at most 0.10 eV, in 174 cases, with two more k-points each way in rev-vdW-DF2. Lone atoms' formation energies then moved by a mean 0.01 eV (1% of their mean size) and at most 0.14 eV, in 171 cases. The Bader charges' grid wasn't tested.", "Our DFT code, a second code with its own datasets, differed on the energies between states and tops by a mean 0.02 eV (1% of their mean size) and at most 0.14 eV, in 122 cases, and in r²SCAN+rVV10 by a mean 0.02 eV (1% of their mean size) and at most 0.15 eV, in 122 cases. It didn't repeat the formation energies.", "On lattice sites, a larger slab moved those differences in rev-vdW-DF2 by a mean 0.11 eV (13% of their mean size) and at most 0.53 eV, in 18 cases, and the formation energies by a mean 0.09 eV (5% of their mean size) and at most 0.59 eV, in 20 cases.", "Between the atoms, a larger slab moved those differences in rev-vdW-DF2 by a mean 0.08 eV (4% of their mean size) and at most 0.37 eV, in 9 cases, and the formation energies by a mean 0.05 eV (4% of their mean size) and at most 0.20 eV, in 9 cases.", "With three times the starts, on the same potential, 1 of 119 states and 1 of 15 tops were new or over 0.05 eV lower."], "states": {"on the face": {"formation_energy_eV": {"from": "CH4 less 2 H2, in the gas", "rev-vdW-DF2": 2.27, "RPBE": 2.68, "BEEF-vdW": 2.46, "r²SCAN+rVV10": 2.54, "range": "0.41 eV, 16% of their mean size", "signs": "agree"}, "in_rev-vdW-DF2": {"depth_Å": -0.28, "height_over_the_clean_face's_outermost_atoms_Å": 0.01, "nearest_neighbours_Å": {"Si": [1.82, 1.82], "Ru": [2.18, 2.18, 2.21]}, "bader_charge_e": -1.83, "largest_move_of_a_film_atom_Å": 0.38, "strain_energy_of_the_film_without_its_guests_on_the_structures_mesh_eV": 0.66, "wavenumbers_cm-1": "343 485 875", "it_and_its_neighbours_Å": "C 0.00 0.00 0.01; Si -0.60 1.71 0.17; Si 0.60 -1.71 0.17; Ru 2.05 0.71 -0.20; Ru -2.05 -0.71 -0.21; Ru 0.00 0.00 -2.20"}}, "shallow": {"formation_energy_eV": {"from": "CH4 less 2 H2, in the gas", "rev-vdW-DF2": 3.11, "RPBE": 3.62, "BEEF-vdW": 3.37, "r²SCAN+rVV10": 3.62, "range": "0.51 eV, 15% of their mean size", "signs": "agree"}, "energy_over_that_on_the_face_eV": {"rev-vdW-DF2": 0.84, "RPBE": 0.93, "BEEF-vdW": 0.91, "r²SCAN+rVV10": 1.08, "range": "0.24 eV, 26% of their mean size", "signs": "agree"}, "in_rev-vdW-DF2": {"depth_Å": 0.9, "height_over_the_clean_face's_outermost_atoms_Å": -1.08, "nearest_neighbours_Å": {"Si": [1.83, 1.88], "Ru": [2.11, 2.12, 2.13, 2.13]}, "bader_charge_e": -1.74, "largest_move_of_a_film_atom_Å": 0.49, "strain_energy_of_the_film_without_its_guests_on_the_structures_mesh_eV": 1.07, "wavenumbers_cm-1": "564 568 736", "it_and_its_neighbours_Å": "C 0.00 0.00 -1.08; Si 1.30 0.46 -2.29; Si -1.01 -0.38 0.46; Ru -1.43 1.09 -2.19; Ru -0.42 -1.75 -2.19; Ru 0.56 1.82 -0.12; Ru 1.58 -1.06 -0.12"}}, "deep": {"formation_energy_eV": {"from": "CH4 less 2 H2, in the gas", "rev-vdW-DF2": 3.26, "RPBE": 3.73, "BEEF-vdW": 3.51, "r²SCAN+rVV10": 3.78, "range": "0.52 eV, 15% of their mean size", "signs": "agree"}, "energy_over_that_on_the_face_eV": {"rev-vdW-DF2": 0.99, "RPBE": 1.05, "BEEF-vdW": 1.05, "r²SCAN+rVV10": 1.24, "range": "0.25 eV, 23% of their mean size", "signs": "agree"}, "in_rev-vdW-DF2": {"depth_Å": 2.86, "height_over_the_clean_face's_outermost_atoms_Å": -3.12, "nearest_neighbours_Å": {"Si": [1.83, 1.83], "Ru": [2.11, 2.11, 2.13, 2.13]}, "bader_charge_e": -1.77, "largest_move_of_a_film_atom_Å": 0.43, "strain_energy_of_the_film_without_its_guests_on_the_structures_mesh_eV": 1.34, "wavenumbers_cm-1": "561 565 817", "it_and_its_neighbours_Å": "C 0.00 0.00 -3.12; Si -1.19 -0.42 -1.79; Si 1.23 0.44 -4.41; Ru 0.52 1.79 -2.13; Ru 1.53 -1.07 -2.13; Ru -0.45 -1.75 -4.24; Ru -1.46 1.08 -4.24"}}}, "barriers": {"rates": "By transition-state theory for one atom, at kT/h over the highest in free energy of the top and the two states, with no tunnelling or count of equivalent paths. Only that atom vibrates, harmonically and as in rev-vdW-DF2, with modes under 50 cm⁻¹ raised to that. At a top it has the two modes across its own motion.", "°C": [200, 300, 400], "from the face to the shallow state": {"route": "PET-MAD's route has 1 saddle.", "inward": {"barrier_eV": {"rev-vdW-DF2": 1.03, "RPBE": 1.12, "BEEF-vdW": 1.12, "r²SCAN+rVV10": 1.3, "range": "0.27 eV, 24% of their mean size"}, "rev-vdW-DF2_zero_point_change_to_the_top_eV": -0.03, "rev-vdW-DF2_prefactor_at_300_°C_per_s": "7.2e+12", "log10_rate_constant_per_s": {"rev-vdW-DF2": [2.2, 4.1, 5.4], "RPBE": [1.2, 3.3, 4.7], "BEEF-vdW": [1.1, 3.2, 4.7], "r²SCAN+rVV10": [-0.7, 1.7, 3.4], "range": [2.9, 2.4, 2.0]}}, "outward": {"barrier_eV": {"rev-vdW-DF2": 0.19, "RPBE": 0.18, "BEEF-vdW": 0.21, "r²SCAN+rVV10": 0.22, "range": "0.04 eV, 20% of their mean size"}, "rev-vdW-DF2_zero_point_change_to_the_top_eV": -0.04, "rev-vdW-DF2_prefactor_at_300_°C_per_s": "9.6e+12", "log10_rate_constant_per_s": {"rev-vdW-DF2": [11.3, 11.7, 11.9], "RPBE": [11.4, 11.7, 11.9], "BEEF-vdW": [11.1, 11.5, 11.7], "r²SCAN+rVV10": [11.0, 11.4, 11.7], "range": [0.4, 0.3, 0.2]}}, "top_in_rev-vdW-DF2": {"depth_Å": 0.1, "height_over_the_clean_face's_outermost_atoms_Å": -0.28, "nearest_neighbours_Å": {"Si": [1.83], "Ru": [2.0, 2.01]}, "bader_charge_e": -1.18, "largest_move_of_a_film_atom_Å": 1.08, "strain_energy_of_the_film_without_its_guests_on_the_structures_mesh_eV": 1.73, "wavenumbers_cm-1": "482 768", "it_and_its_neighbours_Å": "C 0.00 0.00 -0.28; Si -1.38 -0.53 0.80; Ru 0.80 1.83 -0.23; Ru 1.80 -0.89 -0.21"}, "minima_on_its_two_sides_in_rev-vdW-DF2": {"outer": {"is": "on the face", "depth_Å": -1.03, "eV_against_the_top_on_the_structures_mesh": -0.8}, "inner": {"is": "shallow", "depth_Å": 0.9, "eV_against_the_top_on_the_structures_mesh": -0.18}}}, "from the shallow state to the deep state": {"route": "PET-MAD's route has 3 saddles, of which DFT tried the highest 1. DFT tried the tops of 3 routes.", "inward": {"no_single_barrier_or_rate": "In rev-vdW-DF2 on the structures' mesh, the route passes a minimum 0.83 eV under this state, at a depth of -0.3 Å, from which it has to climb 2.89 eV. That minimum would hold the atom, and the top's height wouldn't give the time that this way takes.", "top_over_this_state_eV": {"rev-vdW-DF2": 2.05, "RPBE": 1.93, "BEEF-vdW": 1.98, "r²SCAN+rVV10": 2.23, "range": "0.30 eV, 15% of their mean size"}}, "outward": {"barrier_eV": {"rev-vdW-DF2": 1.9, "RPBE": 1.81, "BEEF-vdW": 1.84, "r²SCAN+rVV10": 2.08, "range": "0.27 eV, 14% of their mean size"}, "rev-vdW-DF2_zero_point_change_to_the_top_eV": -0.03, "rev-vdW-DF2_prefactor_at_300_°C_per_s": "8.4e+12", "log10_rate_constant_per_s": {"rev-vdW-DF2": [-7.0, -3.5, -1.1], "RPBE": [-6.1, -2.8, -0.4], "BEEF-vdW": [-6.4, -3.0, -0.6], "r²SCAN+rVV10": [-8.9, -5.1, -2.4], "range": [2.8, 2.3, 2.0]}}, "top_in_rev-vdW-DF2": {"depth_Å": 2.52, "height_over_the_clean_face's_outermost_atoms_Å": -2.76, "nearest_neighbours_Å": {"Si": [1.8, 2.2, 2.25], "Ru": [1.91, 1.93]}, "bader_charge_e": -1.37, "largest_move_of_a_film_atom_Å": 0.49, "strain_energy_of_the_film_without_its_guests_on_the_structures_mesh_eV": 1.71, "wavenumbers_cm-1": "692 781", "it_and_its_neighbours_Å": "C 0.00 0.00 -2.76; Si -1.27 0.90 -1.84; Ru 1.70 0.15 -1.88; Ru -0.70 -0.71 -4.41; Si -0.03 -2.08 -2.03; Si 0.91 1.45 -4.21"}, "minima_on_its_two_sides_in_rev-vdW-DF2": {"outer": {"is": "shallow", "depth_Å": 1.94, "eV_against_the_top_on_the_structures_mesh": -1.86}, "inner": {"is": "deep", "depth_Å": 2.86, "eV_against_the_top_on_the_structures_mesh": -1.9}}}}, "run_times": ["rev-vdW-DF2 single points on a crystal at several volumes in VASP (2 atoms): 370 s on 16 vCPUs (AMD EPYC).", "RPBE single points on a crystal at several volumes in VASP (2 atoms): 31 s on 16 vCPUs (AMD EPYC).", "BEEF-vdW single points on a crystal at several volumes in VASP (2 atoms): 431 s on 16 vCPUs (AMD EPYC).", "r²SCAN+rVV10 single points on a crystal at several volumes in VASP (2 atoms): 89 s on 16 vCPUs (AMD EPYC).", "a search with the learned potential PET-MAD, 6 runs (72 to 73 atoms): 19 to 1,634 s each on 16 vCPUs (AMD EPYC, Intel Xeon).", "rev-vdW-DF2 relaxation of a slab in VASP, with the learned potential PET-MAD choosing the steps, 11 runs (72 to 73 atoms): 981 to 3,709 s each on 16 vCPUs (AMD EPYC, Intel Xeon).", "rev-vdW-DF2 single point on a slab in VASP, with Bader's charges by critic2, 6 runs (72 to 73 atoms): 632 to 802 s each on 16 vCPUs (AMD EPYC, Intel Xeon).", "RPBE, BEEF-vdW and r²SCAN+rVV10 single points on a slab in VASP, 6 runs (72 to 73 atoms): 2,927 to 5,399 s each on 16 vCPUs (AMD EPYC, Intel Xeon).", "rev-vdW-DF2 test for spin in VASP (72 atoms): 4,299 s on 16 vCPUs (AMD EPYC).", "rev-vdW-DF2 test for spin, force constants of a guest, and single point without it in VASP, 5 runs (73 atoms): 2,552 to 4,496 s each on 16 vCPUs (AMD EPYC, Intel Xeon).", "rev-vdW-DF2 search for a saddle in VASP, with the learned potential PET-MAD choosing the steps, 5 runs (73 atoms): 1,891 to 6,187 s each on 16 vCPUs (AMD EPYC, Intel Xeon).", "rev-vdW-DF2 relaxations from a saddle's two sides in VASP, with the learned potential PET-MAD choosing the steps, 2 runs (73 atoms): 3,772 to 5,172 s each on 16 vCPUs (AMD EPYC).", "rev-vdW-DF2 band between two minima in VASP, with the learned potential PET-MAD choosing the steps (73 atoms): 14,786 s on 32 vCPUs (AMD EPYC).", "rev-vdW-DF2 relaxation of a molecule, and its single points in four functionals, in VASP, 2 runs (2 to 5 atoms): 132 to 153 s each on 16 vCPUs (AMD EPYC)."]}